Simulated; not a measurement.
{"formula": "Cu2MgSiSe2S2", "space_group": "Fmm2", "property": "point defect", "of": {"defect": "S vacancy"}, "method": {"name": "DD-RSH-CAM supercell at one k-point, with the atoms held where r²SCAN left them after a search in PBEsol, and corrected for its size", "program": "VASP 6.6.1, with our DFT code for the band gap and the permittivities, and pydefect 0.10.1 for the correction", "known_error": "Seven anion vacancies' levels were 0.2 eV from measured ones on average."}, "notes": ["Charges from +2 to −2 were calculated, in a supercell of 48 atoms whose images lie 10.2 Å apart. There, at one mean-value k-point, away from Γ, VASP relaxed 15 defect structures with PBEsol, and then, with r²SCAN, the best at each charge that the defect held. A relaxation stops, often at its first step in the second functional, once it is predicted to gain under 4 meV more in the first or 8 meV in the second, and that gain is counted. One that runs out of steps may have up to 50 meV left. The size correction (after Kumagai and Oba) uses a static permittivity of 8.5 to 8.9 by axis.", "The remaining notes are on the crystal's structure and ground state.", "r²SCAN puts Cu's and Ag's filled d levels too high, so such a compound's gap is typically 0.6 to 1.1 eV too narrow, and can close."], "caution": "Some of these results are doubtful; see the notes after them.", "values": {"host_band_gap_eV": 3.0, "stable_charges": [2, 0, -1, -2], "transition_levels": [{"charges": "+2/0", "above_valence_band_eV": 0.87, "below_conduction_band_eV": 2.14}, {"charges": "0/-1", "above_valence_band_eV": 2.31, "below_conduction_band_eV": 0.7}, {"charges": "-1/-2", "above_valence_band_eV": 2.67, "below_conduction_band_eV": 0.33}]}, "structure": {"cell": {"a": 7.811, "b": 7.832, "c": 10.548}, "sites": [["Cu", "8b", 0.25, 0.25, 0], ["Mg", "4a", 0, 0, 0.2234], ["Si", "4a", 0, 0, 0.7328], ["Se", "8c", 0, 0.2318, 0.864], ["S", "8d", 0.2214, 0, 0.6101]], "relaxed_in": "r²SCAN", "starting_structure": "a calculated one from the Open Quantum Materials Database"}, "ground_state": {"method": "r²SCAN", "program": "our DFT code", "energy_above_hull_meV_per_atom": 25, "magnetic_order": "none"}, "notes_on_the_results": {"notes": ["VASP then ran DD-RSH-CAM on five of the defect's structures and on the perfect cell, with the atoms held. Those are the states that were stable in r²SCAN or might become so, and the hybrid hasn't tested any other charge. The valence-band top is the perfect cell's highest level, moved by r²SCAN's step from its k-point to the true top, and the gap of 3.0 eV is DD-RSH-CAM's by our DFT code. DD-RSH-CAM's share of exact exchange falls from 100% at short range to 15% at long range, which is the inverse of the crystal's electronic permittivity, and is half way between at 0.4 Å. In our tests DD-RSH-CAM gives Cu₂O its measured gap, but makes those of CuCl, CuBr and CuI 0.5 to 0.8 eV too wide.", "As the Fermi level rises through the gap, the defect's charge goes from +2 to 0, then −1, then −2. (+2/0) lies 0.87 eV above the valence-band top and 2.14 eV below the conduction-band bottom. It takes more than one electron at once (negative U), and there the charge +1 lies 0.24 eV higher. (0/−1) lies 2.31 eV above the valence-band top and 0.70 eV below the conduction-band bottom. (−1/−2) lies 2.67 eV above the valence-band top and 0.33 eV below the conduction-band bottom.", "Counting from the valence-band top, the study from r²SCAN's energies, in HSE06's gap of 2.4 eV, has (+2/0) at 0.62 eV; (0/−1) at 1.82 eV; (−1/−2) at 2.08 eV. That puts (+2/0) 1.79 eV, (0/−1) 0.59 eV and (−1/−2) 0.32 eV below HSE06's conduction-band bottom.", "At a charge of +2, one Mg atom nearby moves 1.5 Å away from the site, and then has 2 S at 2.43 to 2.95 Å, 2 Se at 2.54 Å and 2 Cu at 2.80 to 2.88 Å. At a charge of 0, its nearest Si (at first 2.16 Å away) moves about 0.35 Å inwards, its 2 nearest Cu (at first 2.29 Å away) move by up to 0.7 Å outwards and 0.7 Å inwards, and its nearest Mg (at first 2.48 Å away) moves about 0.15 Å inwards. At a charge of −1, with one unpaired electron and 63% of the atoms' spin on two Cu, one Si and one Mg, one Cu atom nearby moves 1.5 Å towards the site, and then has 1 Si at 2.35 Å, 1 Cu at 2.48 Å and 1 Mg at 2.70 Å. At a charge of −2, one Cu atom nearby moves 2.1 Å, into the empty site, and then has 1 Si at 2.22 Å, 1 Cu at 2.32 Å and 1 Mg at 2.54 Å.", "At a charge of +2, DD-RSH-CAM leaves a force of 1.0 eV/Å, net of any in the perfect cell, on an atom, so that state might gain up to some tenths of an eV by relaxing.", "At a charge of −2 it has in effect become Cu on S's site beside a vacancy of Cu. No barrier to that change was calculated, so a plain vacancy may persist, with other levels. Only the nearest neighbours are listed, so longer bonds may be left out."]}, "run_times": {"this_property": ["Our DFT code, r²SCAN DFPT permittivity and Born charges with their ground state (8 atoms, 96 k-points, further k-points of its own for the field's response): 27 s on 16 vCPUs (AMD EPYC).", "Our DFT code, RPA@r²SCAN dielectric matrix at one q-point with its ground state (8 atoms, 4 k-points, 673 empty bands, 150 eV screening cutoff): 20 s on 16 vCPUs (AMD EPYC).", "Our DFT code, DD-RSH-CAM single point (8 atoms, 4×4×4 k-mesh): 44 s on 16 vCPUs (AMD EPYC).", "Our DFT code, DD-RSH-CAM's screened stand-in single point with band energies (8 atoms, 4×4×4 k-mesh, bands at 3 k-points): 67 s on 16 vCPUs (AMD EPYC).", "Our DFT code, r²SCAN single point (8 atoms, 4×4×4 k-mesh): 8 s on 4 vCPUs (AMD EPYC).", "Our DFT code, HSE06 single point with band energies (8 atoms, 4×4×4 k-mesh, bands at 3 k-points): 46 s on 16 vCPUs (AMD EPYC).", "Our DFT code, r²SCAN single point with band energies (8 atoms, 128 k-points, bands at 4 k-points): 9 s on 4 vCPUs (AMD EPYC).", "Our DFT code, r²SCAN DFPT Γ-point phonons, permittivity and Born charges with their ground state (8 atoms, 96 k-points, further k-points of its own for the field's response): 42 s on 16 vCPUs (AMD EPYC).", "pydefect, finite-size charge corrections, 18 runs: 2 to 3 s each on 4 vCPUs (AMD EPYC), summing to 50 s.", "Its runs, timed or not, include those on the perfect crystal, and the semilocal search for the defect's structures."]}}